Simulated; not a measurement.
{"formula": "PtCuAl4", "space_group": "P4/mmm", "property": "orbital make-up of the electronic states", "method": {"name": "r²SCAN, with Löwdin's projections of the states", "program": "our DFT code", "known_error": "In our tests on 61 crystals, our DFT code and VASP agreed within 0.05 eV on a centre and 1 point on a share nine times in ten, but another choice of orbitals often changes a share by 10 to 60% of itself, and typically moves a centre by 0.1 eV, or by 0.3 for an early metal's d and 0.7 for a metal's p."}, "notes": ["Our DFT code projects the states on free atoms' orbitals, made orthogonal by Löwdin's method, and our own script averages over energy, so counts and shares are approximate.", "A shell's centre is the mean energy of the middle 80% of its filled states, over all its element's atoms, and its marks are the means around their 10% and 90% points. Its count includes its share of the bonds, so a formally empty shell has one too.", "Energies are from the Fermi level, and states are counted down to −12 eV, or −17 for Al 3p. A shell may have gaps between its marks, so its centre is a mean and needn't be a level. Weight in a distant band can pull a mark far out, and the centre too.", "Densities of states are of both spins, and are converged to about 5%, except beside narrow peaks and in dips. Those at the Fermi level are averaged over about 0.1 eV, so beside a steep edge they take in its tail.", "The rest of the states lies in shells that aren't named, such as most elements' outer s, or in no orbital, as between the atoms. Most metals' empty p shells aren't projected on, so their neighbours' counts and shares take in part of that weight.", "These states are calculated without spin–orbit coupling, which would split Pt 5d."], "structure": {"cell": {"a": 4.116, "c": 5.84}, "sites": [["Pt", "1a", 0, 0, 0], ["Cu", "1d", 0.5, 0.5, 0.5], ["Al", "4i", 0, 0.5, 0.256]], "relaxed_in": "r²SCAN", "starting_structure": "a calculated one from the Open Quantum Materials Database"}, "values": {"filled_shells": {"Pt 5d": {"electrons_per_atom": 9.1, "centre_eV": -4.49, "lower_mark_eV": -6.0, "upper_mark_eV": -2.8}, "Cu 3d": {"electrons_per_atom": 9.7, "centre_eV": -4.09, "lower_mark_eV": -4.9, "upper_mark_eV": -3.4}, "Al 3p": {"electrons_per_atom": 2.1, "centre_eV": -3.64, "lower_mark_eV": -7.7, "upper_mark_eV": -0.6}}, "states_at_the_fermi_level_per_eV_per_atom": 0.35, "mean_states_per_eV_per_atom_in_ranges_from_the_fermi_level": {"−1.5 to 0 eV": 0.39, "−0.3 to 0 eV": 0.35, "0 to 0.3 eV": 0.32, "0 to 1.5 eV": 0.26}, "shares_at_the_fermi_level_percent": {"Al 3p": 70, "Pt 5d": 8, "Cu 3d": 3, "the rest": 18}, "states_at_the_fermi_level_per_eV_per_atom_of_its_element": {"Pt 5d": 0.16, "Cu 3d": 0.067, "Al 3p": 0.37}}, "ground_state": {"method": "r²SCAN", "program": "our DFT code", "energy_above_hull_meV_per_atom": 4, "magnetic_order": "none"}, "notes_on_the_results": {"notes": ["Within 1.5 eV of the Fermi level the density of states, per eV and atom and averaged over about 0.1 eV, is highest (0.42) at −1.40 eV. Within 1.5 eV of the Fermi level it is lowest (0.17) at the upper end of that range."]}, "run_times": {"this_property": ["Our DFT code, r²SCAN single point with density of states (6 atoms, 486 k-points, 2,816-point k-mesh for the density of states): 20 s on 4 vCPUs (AMD EPYC)."]}}